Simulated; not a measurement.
{"film": "amorphous InGaZnO₄ of low density (4.75 g/cm³)", "defect": "one added H", "method": "Plane-wave PAW DFT in VASP 6.6.1, with the potentials In_d, Ga_d_GW, Zn, O and H, at 450 eV, in a periodic amorphous cell of about 72 metal atoms, made self-consistent at the one k-point (¼, ¼, ¼). Each run begins with a rough one in PBEsol, which in a charged cell gives a BRMIX warning, as it starts from neutral atoms. Every run is a single point at a structure that r²SCAN relaxed in our DFT code, in a cell that a learned potential had quenched. A defect's structure is a minimum from a search about one site. It needn't be the lowest there, nor its charge the stable one. The cell has one defect for about 100 O, and a uniform background cancels any charge. Its O are matched to the perfect film's by the least movement, which also names any vacant site, and a distance from the defect is from the nearest of that site and its H. r²SCAN and LAK are meta-GGAs, and HSE06 is a screened hybrid. A quadrupole coupling, as NMR sees it, is C_Q = eQV_zz/h, where V_zz is the largest principal value in size of the electric field gradient at the nucleus, with the atoms at rest and no spin. η is that tensor's asymmetry, from 0 to 1, and near 1 the sign of C_Q means little. Q is 2.85783 for ²H, −25.58 for ¹⁷O, 772 for ¹¹⁵In, 107 for ⁷¹Ga and 122 for ⁶⁷Zn, in mb (Pyykkö, Mol. Phys. 116, 1328, 2018), the last good to 8%. The cores are frozen, so their polarisation is left out. The atoms described are any H, any hydroxyl's O, the nearest metal to any H on metal and, where electrons are trapped, the nearby metal or pair of metals whose spheres gain most s electrons in r²SCAN. Beside an H, those must also match the metals that hold the electrons in our DFT code. If that leaves no O or no metal, the most changed one is added, which is that within 4 Å whose 1s level the defect moves most, up or down. In, Ga and Zn count as bonded to O within 2.65, 2.35 and 2.5 Å, and to H within 2.45, 2.2 and 2.25, and H to O within 1.3.", "film's_making": "The film is modelled by 8 cubic, periodic and stoichiometric cells of 168 atoms, with no surface and no hydrogen of their own. A learned potential cooled each from a melt, at 10 K/ps from 1,900 to 700 K, in a swollen box that it then released, which left it less dense, with wider voids. r²SCAN relaxed the cells to zero pressure, though a cube keeps a shear stress of about 1 GPa, and aged them: it put a vacancy (neutral, and +2) or a proton at each O, or a hydride beside each metal atom, relaxed, undid that and relaxed again, and kept any form that was over 0.04 eV lower with no O–O or metal–metal bond. A wider search can still find lower ones. A sputtered or ALD film isn't made so, and its structure may differ.", "known_errors": "Against PySCF's r²SCAN with all electrons in 11 small molecules, the gradients at In, Ga and Zn were on average 10 to 12% too small with the usual potentials, and 2 to 4% with semicore ones, which free the next s and p shells. With either they were about 4% too small at O, and 3% too large at H. In four cells of amorphous InGaZnO₄, semicore potentials raised In's by 10%, Ga's by 9% and Zn's by 4%. No value here is corrected for that. In five defects' cells with the usual potentials, a cutoff of 600 eV or four k-points moved an element's in r²SCAN by under 1% on average. No larger cell was tried, and no second code has repeated a film.", "lab_check": "Against seven measured couplings of Zn, Ga and O in crystalline oxides and hydroxides, r²SCAN's median miss was 20%, which misses our bar of 15%, LAK's 20% and HSE06's 18%. r²SCAN's were 20 to 26% too small at three Ga, 43% at the one Zn, and up to 17% too large at three O. With semicore potentials, which we tried afterwards, its median miss was 18%. We found none at In or H, or in a film.", "series": "Quadrupole couplings: added H atoms in amorphous InGaZnO₄ of low density (4.75 g/cm³)", "cell": {"name": "cell 7, site 124", "atoms_with_no_defect": "In24 Ga24 Zn24 O96", "side_Å": 13.74, "film's_density_g/cm³": 4.75}, "charge": "−1", "hydrogen_is": "H on metal", "atoms_within_4_Å_of_the_defect_or_described_below,_by_their_numbers_in_this_cell,_xyz_in_Å": "H 168: 0.00 0.00 0.00; In 12: 0.64 -1.67 -0.50; Zn 70: -0.11 0.21 1.85; In 0: -2.22 -0.20 -0.41; O 164: 1.56 -1.08 1.48; O 124: -1.07 -1.21 -1.87; O 109: -1.73 -0.73 1.66; O 72: 1.03 1.54 -1.77; O 160: -1.70 1.94 -0.43; Ga 37: -0.55 2.53 -1.71; O 144: 1.69 -1.29 -2.33; O 131: 2.59 1.69 0.73; O 113: 0.47 1.71 2.78; In 1: 0.37 0.15 -3.30; Ga 27: 2.98 0.10 1.58; Ga 25: 2.61 2.09 -1.08; O 90: -1.22 1.49 -3.10; O 137: 0.34 -3.74 -0.14; O 156: -3.71 0.81 0.70", "about_this_form": ["This form came from a search for H on metal, which usually isn't the lowest at this charge: in r²SCAN a hydroxyl beside a metal–metal bond is often lower.", "The film doesn't go back once this defect is undone, so its changes include a lasting rearrangement."], "nuclei": [{"nucleus": "²H of atom 168", "is": "an H on metal", "neighbours_(and_how_many_O_each_metal_has)": "In at 1.86 Å (4 O), Zn at 1.87 Å (3 O), In at 2.27 Å (6 O); nearest O at 2.41 and 2.47 Å", "C_Q_MHz": {"r²SCAN": 0.033, "LAK": 0.034, "HSE06": 0.035}, "η": {"r²SCAN": 0.67, "LAK": 0.68, "HSE06": 0.64}}, {"nucleus": "¹⁷O of atom 156", "is": "the most changed O within 4 Å", "neighbours_(and_how_many_O_each_metal_has)": "Ga at 1.93 Å (5 O), In at 2.09 Å (5 O), In at 2.11 Å (6 O), In at 2.16 Å (6 O)", "from_the_defect_Å": 3.86, "in_the_perfect_film": "In at 2.03 Å (4 O), Ga at 2.06 Å (5 O), In at 2.10 Å (6 O), In at 2.31 Å (5 O)", "moved_from_there_Å": 0.29, "in_the_perfect_film_in_r²SCAN": {"C_Q_MHz": -3.37, "η": 0.47}, "C_Q_MHz": {"r²SCAN": -1.84, "LAK": -1.68, "HSE06": -1.94}, "η": {"r²SCAN": 0.61, "LAK": 0.63, "HSE06": 0.61}}, {"nucleus": "¹¹⁵In of atom 12", "is": "the nearest metal to an H on metal", "neighbours": "O at 2.13, 2.15, 2.24 and 2.26 Å; H at 1.86 Å; nearest metal Zn at 3.11 Å", "from_the_defect_Å": 1.86, "in_the_perfect_film": "O at 2.12, 2.15, 2.17, 2.21 and 2.24 Å; nearest metal Zn at 3.10 Å", "moved_from_there_Å": 0.09, "in_the_perfect_film_in_r²SCAN": {"C_Q_MHz": -147, "η": 0.33}, "C_Q_MHz": {"r²SCAN": 209, "LAK": 208, "HSE06": 222}, "η": {"r²SCAN": 0.93, "LAK": 0.95, "HSE06": 0.92}}], "other_atoms_within_4_Å": {"columns": "the atom (and its neighbours), its distance from the defect in Å, C_Q in MHz in the perfect film in r²SCAN, the same here in r²SCAN, LAK and HSE06, and η here in r²SCAN", "rows": ["Zn 70 (3 O and 1 H, was 3 O) 1.87 -51.5 -36.1 -36.1 -37.8 0.92", "In 0 (6 O and 1 H, was 6 O) 2.27 237 -263 -262 -276 0.36", "O 164 (InGaZn2) 2.41 -3.06 -2.54 -2.45 -2.68 0.79", "O 124 (In3Ga) 2.47 2.15 -2.91 -2.75 -3.05 0.84", "O 109 (In2Zn) 2.51 2.72 3.83 3.54 4.01 0.45", "O 72 (InGa2) 2.56 3.81 5.24 4.84 5.45 0.42", "O 160 (In2Ga) 2.62 4.39 4.06 3.61 4.34 0.16", "Ga 37 (4 O) 3.10 -22.4 23.1 23.1 24.0 0.83", "O 144 (In2Zn2) 3.16 -3.58 -3.12 -3.04 -3.24 0.77", "O 131 (InGa2) 3.18 5.80 6.07 5.69 6.28 0.26", "O 113 (InZn2) 3.30 4.99 4.71 4.21 4.98 0.89", "In 1 (6 O) 3.32 144 -136 -134 -143 0.32", "Ga 27 (4 O) 3.37 20.2 18.8 18.8 19.6 0.84", "Ga 25 (4 O) 3.52 -9.9 8.3 8.3 8.9 0.67", "O 90 (InGa2) 3.64 4.51 4.26 3.90 4.50 0.22", "O 137 (In2Zn2) 3.76 2.64 -3.04 -2.92 -3.21 0.93"]}, "run_times": ["r²SCAN ground state, with core levels and field gradients, in VASP, 2 runs (168 to 169 atoms): 578 to 931 s each on 16 vCPUs (AMD EPYC).", "LAK ground state, with core levels and field gradients, in VASP (169 atoms): 629 s on 16 vCPUs (AMD EPYC).", "HSE06 ground state, with core levels and field gradients, in VASP (169 atoms): 3,184 s on 16 vCPUs (Intel Xeon)."]}